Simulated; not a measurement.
{"series": "Dopants on 3.12% of the Ga sites of GaAs (6.9×10²⁰ cm⁻³)", "what_changes": "the dopant", "about": "These values are gathered from the members' own records, and the series may have further members that aren't given here. A pair of members is compared in the methods that have both. The methods disagree on it if two put it in opposite orders, each by more than any stated margin, and it's otherwise too close to tell if one is within that margin. Signs are counted likewise. A percentage is null where the mean size is within the margin. Agreement between methods doesn't show that they're right.", "quantities": [{"quantity": "free electrons for each dopant, with holes negative", "methods_and_checks": ["Plane-wave PAW calculations in VASP 6.6.1 (our patched build) of ordered supercells with the undoped lattice, on r²SCAN's structures (with rVV10 in a layered host), with no spin–orbit coupling. Our own script unfolds their bands onto the host's."], "agreement": {"margin": 0.15, "all methods": {"on_each_pair's_order": {"agree": 120, "disagree": 0, "too_close_to_tell": 69}}, "LAK against TASK": {"on_each_pair's_order": {"agree": 104, "disagree": 0, "too_close_to_tell": 67}, "mean_difference": 0.0, "mean_absolute_difference_as_percent_of_the_mean_size": 0.0}, "r²SCAN against TASK": {"on_each_pair's_order": {"agree": 95, "disagree": 0, "too_close_to_tell": 58}, "mean_difference": 0.00167, "mean_absolute_difference_as_percent_of_the_mean_size": 0.3}, "HSE06 against TASK": {"on_each_pair's_order": {"agree": 52, "disagree": 0, "too_close_to_tell": 26}, "mean_difference": 0.0, "mean_absolute_difference_as_percent_of_the_mean_size": 0.0}}}, {"quantity": "the change in the gap between the host's band edges, at the undoped lattice, in eV", "methods_and_checks": ["Plane-wave PAW calculations in VASP 6.6.1 (our patched build) of ordered supercells with the undoped lattice, on r²SCAN's structures (with rVV10 in a layered host), with no spin–orbit coupling. Our own script unfolds their bands onto the host's. None of these functionals has the carriers' dynamical screening, which narrows a real doped crystal's gap, and only the hybrid has part of their exchange. The gap's narrowing by carriers missed our check: for Si in β-Ga₂O₃ and Zn in GaAs, HSE06 gave only about 12% of that inferred from measurements, and the meta-GGAs about 5%. For 11 isovalent dopants in tetrahedral hosts and In₂O₃, HSE06's change of gap, with the lattice free, always had the measured sign, and a median error of 0.02 eV, or 18% (15 to 34% in the meta-GGAs). It missed our check on the differences between one host's dopants. The array's shape matters. For 147 dopants in two shapes of cell, scaled to one concentration, r²SCAN's change of gap differed by a median of 0.012 eV (28% of it), and for one in ten by over 0.04 eV, or more than its own size. The edges are the host's own, at Γ and at Γ, and each is the mean of any states that the dopant splits, at one k-point of the cell. Its own states, a split-off one or another valley may lie further into the gap."], "agreement": {"margin": 0.01, "all methods": {"on_each_pair's_order": {"agree": 136, "disagree": 3, "too_close_to_tell": 10}}, "TASK against r²SCAN": {"on_each_pair's_order": {"agree": 125, "disagree": 2, "too_close_to_tell": 9}, "mean_difference": -0.0196, "mean_absolute_difference_as_percent_of_the_mean_size": 28.8}, "LAK against r²SCAN": {"on_each_pair's_order": {"agree": 128, "disagree": 0, "too_close_to_tell": 8}, "mean_difference": -0.0205, "mean_absolute_difference_as_percent_of_the_mean_size": 29.6}, "HSE06 against r²SCAN": {"on_each_pair's_order": {"agree": 84, "disagree": 0, "too_close_to_tell": 7}, "mean_difference": -0.0172, "mean_absolute_difference_as_percent_of_the_mean_size": 27.5}}}, {"quantity": "the change in the gap once the lattice is free, in eV", "methods_and_checks": ["Plane-wave PAW calculations in VASP 6.6.1 (our patched build) of ordered supercells with the undoped lattice, on r²SCAN's structures (with rVV10 in a layered host), with no spin–orbit coupling. Our own script unfolds their bands onto the host's. None of these functionals has the carriers' dynamical screening, which narrows a real doped crystal's gap, and only the hybrid has part of their exchange. The gap's narrowing by carriers missed our check: for Si in β-Ga₂O₃ and Zn in GaAs, HSE06 gave only about 12% of that inferred from measurements, and the meta-GGAs about 5%. For 11 isovalent dopants in tetrahedral hosts and In₂O₃, HSE06's change of gap, with the lattice free, always had the measured sign, and a median error of 0.02 eV, or 18% (15 to 34% in the meta-GGAs). It missed our check on the differences between one host's dopants. The array's shape matters. For 147 dopants in two shapes of cell, scaled to one concentration, r²SCAN's change of gap differed by a median of 0.012 eV (28% of it), and for one in ten by over 0.04 eV, or more than its own size. The edges are the host's own, at Γ and at Γ, and each is the mean of any states that the dopant splits, at one k-point of the cell. Its own states, a split-off one or another valley may lie further into the gap. To that is added the undoped host's change of gap, in r²SCAN, under the strain that would free the doped cell."], "agreement": {"margin": 0.01, "all methods": {"on_each_pair's_order": {"agree": 134, "disagree": 2, "too_close_to_tell": 13}}, "TASK against r²SCAN": {"on_each_pair's_order": {"agree": 124, "disagree": 2, "too_close_to_tell": 10}, "mean_difference": -0.0198, "mean_absolute_difference_as_percent_of_the_mean_size": 26.7}, "LAK against r²SCAN": {"on_each_pair's_order": {"agree": 127, "disagree": 1, "too_close_to_tell": 8}, "mean_difference": -0.0205, "mean_absolute_difference_as_percent_of_the_mean_size": 27.1}, "HSE06 against r²SCAN": {"on_each_pair's_order": {"agree": 86, "disagree": 0, "too_close_to_tell": 5}, "mean_difference": -0.0172, "mean_absolute_difference_as_percent_of_the_mean_size": 20.0}}}, {"quantity": "the Fermi level's depth into the valence band, in eV", "methods_and_checks": ["Plane-wave PAW calculations in VASP 6.6.1 (our patched build) of ordered supercells with the undoped lattice, on r²SCAN's structures (with rVV10 in a layered host), with no spin–orbit coupling. Our own script unfolds their bands onto the host's. The rise of the absorption edge, or of the Fermi level over the valence edge, missed our check: for 10 donors in oxides and GaN, HSE06's was always above the measured one, by a median of 0.24 eV, or 82%, and the meta-GGAs' by 0.23 to 0.29 eV. It had the right order in 39 of the 41 pairs of one lab's samples that differ by over 0.05 eV. Between two shapes of cell, for 120 donors and acceptors in r²SCAN, the dopant's effect on the Fermi level differed by a median of 0.006 eV (2% of its depth), and for one in ten by over 0.04 eV (9%). Its effect on the mass differed by under 4% of the mass for nine in ten."], "agreement": {"margin": 0.03, "all methods": {"on_each_pair's_order": {"agree": 10, "disagree": 0, "too_close_to_tell": 11}}, "TASK against r²SCAN": {"on_each_pair's_order": {"agree": 10, "disagree": 0, "too_close_to_tell": 11}, "mean_difference": 0.0137, "mean_absolute_difference_as_percent_of_the_mean_size": 7.1}, "LAK against r²SCAN": {"on_each_pair's_order": {"agree": 10, "disagree": 0, "too_close_to_tell": 11}, "mean_difference": -0.00657, "mean_absolute_difference_as_percent_of_the_mean_size": 3.4}, "HSE06 against r²SCAN": {"on_each_pair's_order": {"agree": 5, "disagree": 0, "too_close_to_tell": 10}, "mean_difference": 0.00933, "mean_absolute_difference_as_percent_of_the_mean_size": 4.6}}}, {"quantity": "the holes' optical mass, in free electron masses", "methods_and_checks": ["Plane-wave PAW calculations in VASP 6.6.1 (our patched build) of ordered supercells with the undoped lattice, on r²SCAN's structures (with rVV10 in a layered host), with no spin–orbit coupling. Our own script unfolds their bands onto the host's. The masses missed our check against measured plasma energies: for 10 pairs of host and dopant, HSE06's median error was 32%, and the meta-GGAs' 19 to 34%. In HSE06, Mo in In₂O₃ got no mass, and counts as a miss. P in Ge was within 1%, Sn in In₂O₃ about 10% too light, C in GaAs 45% too heavy, and Nb in SrTiO₃ 65% too light. Two labs' masses for Al in ZnO themselves differ by a factor of 1.8. Between two shapes of cell, for 120 donors and acceptors in r²SCAN, the dopant's effect on the Fermi level differed by a median of 0.006 eV (2% of its depth), and for one in ten by over 0.04 eV (9%). Its effect on the mass differed by under 4% of the mass for nine in ten."], "agreement": {"margin": 0.04, "all methods": {"on_each_pair's_order": {"agree": 6, "disagree": 0, "too_close_to_tell": 15}}, "TASK against r²SCAN": {"on_each_pair's_order": {"agree": 6, "disagree": 0, "too_close_to_tell": 15}, "mean_difference": -0.00929, "mean_absolute_difference_as_percent_of_the_mean_size": 2.1}, "LAK against r²SCAN": {"on_each_pair's_order": {"agree": 9, "disagree": 0, "too_close_to_tell": 12}, "mean_difference": 0.02, "mean_absolute_difference_as_percent_of_the_mean_size": 4.6}, "HSE06 against r²SCAN": {"on_each_pair's_order": {"agree": 5, "disagree": 0, "too_close_to_tell": 10}, "mean_difference": -0.0145, "mean_absolute_difference_as_percent_of_the_mean_size": 3.3}}}, {"quantity": "the holes' optical mass over that of the undoped host's rigid bands with as many, less one, in %", "methods_and_checks": ["Plane-wave PAW calculations in VASP 6.6.1 (our patched build) of ordered supercells with the undoped lattice, on r²SCAN's structures (with rVV10 in a layered host), with no spin–orbit coupling. Our own script unfolds their bands onto the host's. Between two shapes of cell, for 120 donors and acceptors in r²SCAN, the dopant's effect on the Fermi level differed by a median of 0.006 eV (2% of its depth), and for one in ten by over 0.04 eV (9%). Its effect on the mass differed by under 4% of the mass for nine in ten."], "agreement": {"margin": 8.0, "all methods": {"on_each_pair's_order": {"agree": 8, "disagree": 0, "too_close_to_tell": 13}}, "TASK against r²SCAN": {"on_each_pair's_order": {"agree": 8, "disagree": 0, "too_close_to_tell": 13}, "mean_difference": 0.143, "mean_absolute_difference_as_percent_of_the_mean_size": 8.5}, "LAK against r²SCAN": {"on_each_pair's_order": {"agree": 10, "disagree": 0, "too_close_to_tell": 11}, "mean_difference": 0.286, "mean_absolute_difference_as_percent_of_the_mean_size": 3.4}, "HSE06 against r²SCAN": {"on_each_pair's_order": {"agree": 5, "disagree": 0, "too_close_to_tell": 10}, "mean_difference": -1.83, "mean_absolute_difference_as_percent_of_the_mean_size": null}}}, {"quantity": "the rise of the vertical absorption edge with holes, at the undoped lattice, in eV", "methods_and_checks": ["Plane-wave PAW calculations in VASP 6.6.1 (our patched build) of ordered supercells with the undoped lattice, on r²SCAN's structures (with rVV10 in a layered host), with no spin–orbit coupling. Our own script unfolds their bands onto the host's. None of these functionals has the carriers' dynamical screening, which narrows a real doped crystal's gap, and only the hybrid has part of their exchange. The rise of the absorption edge, or of the Fermi level over the valence edge, missed our check: for 10 donors in oxides and GaN, HSE06's was always above the measured one, by a median of 0.24 eV, or 82%, and the meta-GGAs' by 0.23 to 0.29 eV. It had the right order in 39 of the 41 pairs of one lab's samples that differ by over 0.05 eV."], "agreement": {"margin": 0.03, "all methods": {"on_each_pair's_order": {"agree": 18, "disagree": 0, "too_close_to_tell": 3}}, "TASK against r²SCAN": {"on_each_pair's_order": {"agree": 18, "disagree": 0, "too_close_to_tell": 3}, "mean_difference": -0.0119, "mean_absolute_difference_as_percent_of_the_mean_size": 5.1}, "LAK against r²SCAN": {"on_each_pair's_order": {"agree": 18, "disagree": 0, "too_close_to_tell": 3}, "mean_difference": -0.0357, "mean_absolute_difference_as_percent_of_the_mean_size": 10.7}, "HSE06 against r²SCAN": {"on_each_pair's_order": {"agree": 12, "disagree": 0, "too_close_to_tell": 3}, "mean_difference": -0.0138, "mean_absolute_difference_as_percent_of_the_mean_size": 3.8}}}, {"quantity": "the lattice's mean linear strain over the dopants' density, in Å³", "methods_and_checks": [{"for": ["Be", "B", "C", "Mg", "Al", "Ca", "Sc", "Ti", "Cr", "Mn", "Zn", "Y", "Zr", "Cd", "Hg", "Tl"], "about": "r²SCAN in VASP 6.6.1 (our patched build): the stress of an ordered supercell, relaxed at the undoped lattice, over the host's stiffness. Against measured lattices, for 17 dopants in Si, Ge, diamond, GaAs, GaSb and two oxides, the median error in the strain over the dopants' density was 0.25 Å³, or 9%, with every sign right, which passed our check. In those oxides, Nb's in SrTiO₃ was 1% too large, and Sn's in In₂O₃ 37% too small. It has no layered host."}, {"for": ["Si", "Ge", "Sn", "Pb"], "about": "r²SCAN in VASP 6.6.1 (our patched build): the stress of an ordered supercell, relaxed at the undoped lattice, over the host's stiffness. Against measured lattices, for 17 dopants in Si, Ge, diamond, GaAs, GaSb and two oxides, the median error in the strain over the dopants' density was 0.25 Å³, or 9%, with every sign right, which passed our check. In those oxides, Nb's in SrTiO₃ was 1% too large, and Sn's in In₂O₃ 37% too small. It has no layered host. "}, {"for": ["Hf"], "about": "r²SCAN in VASP 6.6.1 (our patched build): the stress of an ordered supercell, relaxed at the undoped lattice, over the host's stiffness. Against measured lattices, for 17 dopants in Si, Ge, diamond, GaAs, GaSb and two oxides, the median error in the strain over the dopants' density was 0.25 Å³, or 9%, with every sign right, which passed our check. In those oxides, Nb's in SrTiO₃ was 1% too large, and Sn's in In₂O₃ 37% too small. It has no layered host. "}]}, {"quantity": "the scattering potential for holes, in eV Å³", "methods_and_checks": ["Plane-wave PAW calculations in VASP 6.6.1 (our patched build) of ordered supercells with the undoped lattice, on r²SCAN's structures (with rVV10 in a layered host), with no spin–orbit coupling. Our own script unfolds their bands onto the host's. The array folds host states near the valence edge onto each other, and the dopant's self-consistent potential mixes them. The scattering potential is the root-mean-square matrix element between those that first become nearly level, about 0.27 eV from the edge and 0.55 Å⁻¹ apart, times the cell's volume. Where a second band is nearly level at the same wavevector, the mean includes the element with it too, which may be zero by symmetry. In the Born approximation the rate of scattering between them goes as its square. It isn't a mobility, and says nothing of scattering between other states. It's left out where the dopant mixes them strongly with further levels. It hasn't been checked against measurements."], "agreement": {"margin": 10.0, "all methods": {"on_each_pair's_order": {"agree": 13, "disagree": 0, "too_close_to_tell": 2}}, "r²SCAN against HSE06": {"on_each_pair's_order": {"agree": 9, "disagree": 0, "too_close_to_tell": 1}, "mean_difference": -2.0, "mean_absolute_difference_as_percent_of_the_mean_size": 4.1}, "TASK against HSE06": {"on_each_pair's_order": {"agree": 9, "disagree": 0, "too_close_to_tell": 1}, "mean_difference": 2.8, "mean_absolute_difference_as_percent_of_the_mean_size": 4.8}, "LAK against HSE06": {"on_each_pair's_order": {"agree": 9, "disagree": 0, "too_close_to_tell": 1}, "mean_difference": 4.4, "mean_absolute_difference_as_percent_of_the_mean_size": 7.6}}}, {"quantity": "the gap between the cell's own filled and empty bands, at the undoped lattice, in eV", "methods_and_checks": ["Plane-wave PAW calculations in VASP 6.6.1 (our patched build) of ordered supercells with the undoped lattice, on r²SCAN's structures (with rVV10 in a layered host), with no spin–orbit coupling. Our own script unfolds their bands onto the host's. It's over the k-points that were run, and counts the dopant's own bands. It's negative where they overlap, and isn't given where the carriers are clearly free or a band is partly filled. "], "agreement": {"margin": 0.01, "all methods": {"on_each_pair's_order": {"agree": 21, "disagree": 0}}, "LAK against TASK": {"on_each_pair's_order": {"agree": 21, "disagree": 0}, "mean_difference": -0.0657, "mean_absolute_difference_as_percent_of_the_mean_size": 10.2}, "r²SCAN against TASK": {"on_each_pair's_order": {"agree": 15, "disagree": 0}, "mean_difference": -0.521, "mean_absolute_difference_as_percent_of_the_mean_size": 37.7}, "HSE06 against TASK": {"on_each_pair's_order": {"agree": 10, "disagree": 0}, "mean_difference": -0.227, "mean_absolute_difference_as_percent_of_the_mean_size": 14.6}}}, {"quantity": "the scattering potential for electrons, in eV Å³", "methods_and_checks": ["Plane-wave PAW calculations in VASP 6.6.1 (our patched build) of ordered supercells with the undoped lattice, on r²SCAN's structures (with rVV10 in a layered host), with no spin–orbit coupling. Our own script unfolds their bands onto the host's. The array folds host states near the conduction edge onto each other, and the dopant's self-consistent potential mixes them. The scattering potential is the root-mean-square matrix element between those that first become nearly level, about 0.42 eV from the edge and 0.96 Å⁻¹ apart, times the cell's volume. Where a second band is nearly level at the same wavevector, the mean includes the element with it too, which may be zero by symmetry. In the Born approximation the rate of scattering between them goes as its square. It isn't a mobility, and says nothing of scattering between other states. It's left out where the dopant mixes them strongly with further levels. It hasn't been checked against measurements."], "agreement": {"margin": 10.0, "all methods": {"on_each_pair's_order": {"agree": 13, "disagree": 0, "too_close_to_tell": 2}}, "HSE06 against TASK": {"on_each_pair's_order": {"agree": 8, "disagree": 0, "too_close_to_tell": 2}, "mean_difference": -5.8, "mean_absolute_difference_as_percent_of_the_mean_size": 17.0}, "r²SCAN against TASK": {"on_each_pair's_order": {"agree": 9, "disagree": 0, "too_close_to_tell": 1}, "mean_difference": -9.4, "mean_absolute_difference_as_percent_of_the_mean_size": 16.3}, "LAK against TASK": {"on_each_pair's_order": {"agree": 9, "disagree": 0, "too_close_to_tell": 1}, "mean_difference": -6.2, "mean_absolute_difference_as_percent_of_the_mean_size": 14.2}}}, {"quantity": "the Fermi level's depth into the conduction band, in eV", "methods_and_checks": ["Plane-wave PAW calculations in VASP 6.6.1 (our patched build) of ordered supercells with the undoped lattice, on r²SCAN's structures (with rVV10 in a layered host), with no spin–orbit coupling. Our own script unfolds their bands onto the host's. The rise of the absorption edge, or of the Fermi level over the valence edge, missed our check: for 10 donors in oxides and GaN, HSE06's was always above the measured one, by a median of 0.24 eV, or 82%, and the meta-GGAs' by 0.23 to 0.29 eV. It had the right order in 39 of the 41 pairs of one lab's samples that differ by over 0.05 eV. Between two shapes of cell, for 120 donors and acceptors in r²SCAN, the dopant's effect on the Fermi level differed by a median of 0.006 eV (2% of its depth), and for one in ten by over 0.04 eV (9%). Its effect on the mass differed by under 4% of the mass for nine in ten."], "agreement": {"margin": 0.03, "all methods": {"on_each_pair's_order": {"agree": 0, "disagree": 0, "too_close_to_tell": 1}}, "HSE06 against r²SCAN": {"on_each_pair's_order": {"agree": 0, "disagree": 0, "too_close_to_tell": 1}, "mean_difference": -0.0105, "mean_absolute_difference_as_percent_of_the_mean_size": 1.5}, "TASK against r²SCAN": {"on_each_pair's_order": {"agree": 0, "disagree": 0, "too_close_to_tell": 1}, "mean_difference": -0.1, "mean_absolute_difference_as_percent_of_the_mean_size": 13.9}, "LAK against r²SCAN": {"on_each_pair's_order": {"agree": 0, "disagree": 0, "too_close_to_tell": 1}, "mean_difference": -0.142, "mean_absolute_difference_as_percent_of_the_mean_size": 19.7}}}, {"quantity": "the electrons' optical mass, in free electron masses", "methods_and_checks": ["Plane-wave PAW calculations in VASP 6.6.1 (our patched build) of ordered supercells with the undoped lattice, on r²SCAN's structures (with rVV10 in a layered host), with no spin–orbit coupling. Our own script unfolds their bands onto the host's. The masses missed our check against measured plasma energies: for 10 pairs of host and dopant, HSE06's median error was 32%, and the meta-GGAs' 19 to 34%. In HSE06, Mo in In₂O₃ got no mass, and counts as a miss. P in Ge was within 1%, Sn in In₂O₃ about 10% too light, C in GaAs 45% too heavy, and Nb in SrTiO₃ 65% too light. Two labs' masses for Al in ZnO themselves differ by a factor of 1.8. Between two shapes of cell, for 120 donors and acceptors in r²SCAN, the dopant's effect on the Fermi level differed by a median of 0.006 eV (2% of its depth), and for one in ten by over 0.04 eV (9%). Its effect on the mass differed by under 4% of the mass for nine in ten."], "agreement": {"margin": 0.02, "all methods": {"on_each_pair's_order": {"agree": 0, "disagree": 0, "too_close_to_tell": 1}}, "r²SCAN against HSE06": {"on_each_pair's_order": {"agree": 0, "disagree": 0, "too_close_to_tell": 1}, "mean_difference": 0.003, "mean_absolute_difference_as_percent_of_the_mean_size": 1.5}, "TASK against HSE06": {"on_each_pair's_order": {"agree": 0, "disagree": 0, "too_close_to_tell": 1}, "mean_difference": 0.0215, "mean_absolute_difference_as_percent_of_the_mean_size": 10.9}, "LAK against HSE06": {"on_each_pair's_order": {"agree": 0, "disagree": 0, "too_close_to_tell": 1}, "mean_difference": 0.018, "mean_absolute_difference_as_percent_of_the_mean_size": 9.1}}}, {"quantity": "the electrons' optical mass over that of the undoped host's rigid bands with as many, less one, in %", "methods_and_checks": ["Plane-wave PAW calculations in VASP 6.6.1 (our patched build) of ordered supercells with the undoped lattice, on r²SCAN's structures (with rVV10 in a layered host), with no spin–orbit coupling. Our own script unfolds their bands onto the host's. Between two shapes of cell, for 120 donors and acceptors in r²SCAN, the dopant's effect on the Fermi level differed by a median of 0.006 eV (2% of its depth), and for one in ten by over 0.04 eV (9%). Its effect on the mass differed by under 4% of the mass for nine in ten."], "agreement": {"margin": 8.0, "all methods": {"on_each_pair's_order": {"agree": 0, "disagree": 0, "too_close_to_tell": 1}}, "r²SCAN against HSE06": {"on_each_pair's_order": {"agree": 0, "disagree": 0, "too_close_to_tell": 1}, "mean_difference": 0.5, "mean_absolute_difference_as_percent_of_the_mean_size": null}, "TASK against HSE06": {"on_each_pair's_order": {"agree": 0, "disagree": 0, "too_close_to_tell": 1}, "mean_difference": 4.0, "mean_absolute_difference_as_percent_of_the_mean_size": null}, "LAK against HSE06": {"on_each_pair's_order": {"agree": 0, "disagree": 0, "too_close_to_tell": 1}, "mean_difference": 1.0, "mean_absolute_difference_as_percent_of_the_mean_size": null}}}, {"quantity": "the rise of the vertical absorption edge with electrons, at the undoped lattice, in eV", "methods_and_checks": ["Plane-wave PAW calculations in VASP 6.6.1 (our patched build) of ordered supercells with the undoped lattice, on r²SCAN's structures (with rVV10 in a layered host), with no spin–orbit coupling. Our own script unfolds their bands onto the host's. None of these functionals has the carriers' dynamical screening, which narrows a real doped crystal's gap, and only the hybrid has part of their exchange. The rise of the absorption edge, or of the Fermi level over the valence edge, missed our check: for 10 donors in oxides and GaN, HSE06's was always above the measured one, by a median of 0.24 eV, or 82%, and the meta-GGAs' by 0.23 to 0.29 eV. It had the right order in 39 of the 41 pairs of one lab's samples that differ by over 0.05 eV."], "agreement": {"margin": 0.03, "all methods": {"on_each_pair's_order": {"agree": 0, "disagree": 0, "too_close_to_tell": 1}}, "HSE06 against r²SCAN": {"on_each_pair's_order": {"agree": 0, "disagree": 0, "too_close_to_tell": 1}, "mean_difference": -0.034, "mean_absolute_difference_as_percent_of_the_mean_size": 4.8}, "TASK against r²SCAN": {"on_each_pair's_order": {"agree": 0, "disagree": 0, "too_close_to_tell": 1}, "mean_difference": -0.129, "mean_absolute_difference_as_percent_of_the_mean_size": 18.1}, "LAK against r²SCAN": {"on_each_pair's_order": {"agree": 0, "disagree": 0, "too_close_to_tell": 1}, "mean_difference": -0.172, "mean_absolute_difference_as_percent_of_the_mean_size": 24.1}}}]}